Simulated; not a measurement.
{"formula": "Sc4Co2Pd", "space_group": "R-3m", "property": "altermagnetism and spin splitting", "method": {"name": "r²SCAN", "program": "dft", "known_error": "Its classing of a given order agreed with a second analysis for all 137 antiferromagnets in our tests, so it is as sure as the calculated order and structure."}, "notes": ["The remaining notes are on the crystal's structure and ground state.", "r²SCAN puts the magnetic metals Cr, Fe and Co too low in energy beside many of their compounds, so one that has been made can seem unstable, most of all where that element is among its competing phases."], "caution": "The crystal's structure or ground state is in some doubt; see the notes after the results.", "values": {"is_altermagnet": false, "largest_spin_moment_within_a_sphere_μB": 0.89}, "structure": {"cell": {"a": 4.47, "c": 21.605}, "sites": [["Sc", "6c", 0, 0, 0.1297], ["Sc", "6c", 0, 0, 0.3813], ["Co", "6c", 0, 0, 0.2534], ["Pd", "3a", 0, 0, 0]], "relaxed_in": "r²SCAN", "starting_structure": "a calculated one from the Alexandria database"}, "ground_state": {"method": "r²SCAN", "program": "dft", "energy_above_hull_meV_per_atom": 115, "magnetic_order": "antiferromagnetic"}, "notes_on_the_results": {"notes": ["In the calculated order, spins are opposed in 2/3 of the Co–Co pairs at 4.31 Å and in 2/3 at 4.47 Å. The real crystal's pattern can be another.", "It isn't an altermagnet, since a translation takes one spin's atoms to the other's, which makes the two spins' bands the same at every k-point. None of the orders that were searched is one.", "The remaining notes are on the crystal's structure and ground state.", "Only some starts reach its moments, and DFT often gives such a metal moments that the real one lacks, so this one's may not be real.", "In its magnetic order, a distortion strains the crystal by up to 0.6% and shifts atoms by up to 0.01 Å, which is averaged out in the structure that is given."]}}